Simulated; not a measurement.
{"formula": "AgSnVO5", "space_group": "C2/c", "property": "surface energy and band edges", "of": {"face": "(1 1 0)", "termination": "Ag (out of AgV), with O at 0.21 Å, V (out of AgV) at 1.81 Å and O at 1.92 Å beneath it as cut"}, "method": {"name": "r²SCAN on a slab", "program": "dft"}, "notes": ["The cut isn't flat, but goes round some atoms.", "The cut breaks 4.9 Ag–O (2.26 Å) and 4.9 Sn–O (2.09 Å) bonds per nm², besides 14.7 Ag–O (2.68 to 2.75 Å) contacts, for the two new faces together.", "The slab is bare and stoichiometric. A learned potential (PET-OMat) chose its cut and starting positions, from which r²SCAN relaxed it, with its middle held.", "The values leave out spin–orbit coupling.", "The remaining notes are on the crystal's structure and ground state.", "r²SCAN puts Cu's and Ag's filled d levels too high, so such a compound's gap is typically 0.8 to 1.5 eV too narrow, and can close."], "caution": "Some of these results are doubtful; see the notes after them.", "structure": {"cell": {"a": 7.106, "b": 9.016, "c": 7.356, "beta": 113.69}, "sites": [["Ag", "4e", 0, 0.3307, 0.25], ["Sn", "4a", 0, 0, 0], ["V", "4e", 0, 0.6734, 0.25], ["O", "4e", 0, 0.0801, 0.25], ["O", "8f", 0.0937, 0.2123, 0.6206], ["O", "8f", 0.1925, 0.4366, 0.9112]], "relaxed_in": "r²SCAN", "starting_structure": "a calculated one from the Alexandria database", "slab": {"atoms": 64, "thickness_A": 21.1, "surface_cell": {"a": 5.74, "b": 7.36, "gamma": 104.4}}}, "values": {"surface_energy_J_per_m2": null, "ionisation_energy_eV": null, "electron_affinity_eV": null}, "ground_state": {"method": "r²SCAN", "program": "dft", "energy_above_hull_meV_per_atom": 33, "magnetic_order": "none"}, "notes_on_the_results": {"notes": ["More than 3.5 Å below the face, neighbouring atoms move 0.5 Å against each other as the slab relaxes, so it may no longer be a piece of this crystal. So its figures are unreliable, and none is given as a value."], "on_the_method": {"known_error": "None applies, since it gives no value."}}, "run_times": {"this_property": ["The learned potential PET-OMat, first guess at the structure, which DFT may not use (16 atoms): 9 s on 4 vCPUs (AMD EPYC).", "The learned potential PET-OMat, screening and relaxations of candidate slabs, 3 runs (at most 128 atoms): from 3.1 min (1 face) to 21 min (14 faces) on 16 vCPUs, summing to 28 min.", "r²SCAN relaxation in a fixed cell, 8 runs (cell with vacuum): from 28 s (64 atoms, 6 k-points, 9 steps) to 91 s (64 atoms, 6 k-points, 10 steps) on 16 vCPUs, summing to 6.3 min.", "r²SCAN single point, 10 runs (cell with vacuum): from 9 s (64 atoms, 4 k-points) to 60 s (48 atoms, 12 k-points) on 16 vCPUs, summing to 4.2 min.", "r²SCAN single point, 3 runs (16 atoms): from 15 s (60 k-points) to 19 s (72 k-points) on 4 vCPUs (Intel Xeon), summing to 50 s.", "r²SCAN single point with band energies, 4 runs (cell with vacuum): from 37 s (64 atoms, 12 k-points, bands at 29 k-points) to 68 s (96 atoms, 8 k-points, bands at 22 k-points) on 16 vCPUs, summing to 3.5 min.", "r²SCAN single point with band energies, 2 runs (16 atoms, 45 k-points, bands at 1 k-point): 12 to 13 s each on 4 vCPUs (Intel Xeon).", "HSE06 single point with band energies (16 atoms, 45 k-points, bands at 2 k-points): 17 s on 16 vCPUs (AMD EPYC).", "HSE06 single point, 2 runs (64 atoms, cell with vacuum): 58 s (4 k-points) and 2.0 min (6 k-points) on 16 vCPUs (AMD EPYC).", "Together these used 12 vCPU-hours.", "These runs were for 4 cuts of its faces together."]}}